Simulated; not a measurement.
{"formula": "NiS2", "space_group": "R-3m", "property": "refractive index and optical absorption", "method": {"name": "r²SCAN+rVV10 by independent particles, moved to HSE06's gap, without excitons, local fields, phonons or spin–orbit coupling", "program": "dft", "known_error": "In our tests on 54 crystals with direct gaps over 1.2 eV, it missed the refractive index measured below the gap by 3% on average, while Abbe numbers were about a quarter too high, and absorption near the edge was often only half the measured."}, "notes": ["Local fields would lower the index and the absorption most for light polarised perpendicular to its layers. In our tests on four layered semiconductors, that index less the one within the layers was 0.2 to 0.6 too high, so a large birefringence may be half the real one, and a small one many times too small or of the wrong sign.", "The onsets share the error of HSE06's gap. In our tests on eight compounds of Cr, Fe, Co or Ni without moments, HSE06's gap was always wider than the measured one, by 0.5 to 2.3 eV, about as much as it lay above plain r²SCAN's.", "Coordinates of k are in the reciprocal axes of the conventional cell."], "caution": "The crystal's structure or ground state is in some doubt; see the notes after the results.", "values": {"refractive_index_at_long_wavelengths": 4.2, "electronic_permittivity": 17.7, "refractive_index_at_589_nm": 4.19, "refractive_index_at_589_nm_by_polarisation": {"across c": 4.54, "along c": 3.67}, "birefringence_at_long_wavelengths": 1.305, "birefringence_at_589_nm": 0.869, "abbe_number": null, "onset_of_direct_absorption_at_1_per_μm_eV": 1.05, "onset_above_band_gap_eV": 0.5, "onset_of_direct_absorption_at_10_per_μm_eV": 1.14, "direct_absorption_at_589_nm_per_μm": 64, "efficiency_of_an_ideal_solar_cell_0.5_μm_thick_by_direct_absorption_percent": 11.6}, "structure": {"cell": {"a": 3.303, "c": 17.691}, "sites": [["Ni", "3a", 0, 0, 0], ["S", "6c", 0, 0, 0.4002]], "relaxed_in": "r²SCAN+rVV10", "starting_structure": "a calculated one from the Materials Project"}, "ground_state": {"method": "r²SCAN+rVV10", "program": "dft", "energy_above_hull_meV_per_atom": 143, "magnetic_order": "none"}, "notes_on_the_results": {"notes": ["Every transition is moved up by 0.43 eV, which makes the least direct gap 1.05 eV, as in HSE06. The band gap in HSE06 is 0.55 eV, and without phonons nothing is absorbed between the two.", "The transition across r²SCAN+rVV10's least direct gap, at a point near k = (0, 0.19, 0.33), is allowed: its Kane energy 2|p|²/m is 1.20 eV, as a mean over polarisations (1.6 across c and 0.35 along c).", "Up to 8 eV, the mean ε₂, smoothed by 0.1 eV, has peaks of 25 at 2.1 eV and 4.6 at 6.5 eV.", "Light of 589 nm lies above the direct gap, so the index there is the real part of a complex one, which we haven't tested and which can change fast with the wavelength. The mean index doesn't rise from 656 nm to 486, where it is 4.73 and 3.37, so it has no Abbe number.", "Sunlight (AM1.5G) offers 64.9 mA/cm² above the band gap of 0.55 eV, of which a film 500 nm thick on a mirror, with no reflection at its front, absorbs 45.6 by direct transitions. With only the radiative loss of a perfect absorber with that gap, a film's efficiency would be 11.6%. With so indirect a gap a real film also absorbs with a phonon's help, as silicon does, and could be far more efficient.", "The remaining notes are on the crystal's structure and ground state.", "The crystal lies 143 meV per atom above another structure of this formula, a measured one (COD 9008392) in space group Pa-3.", "In r²SCAN+rVV10, a gap as narrow as this crystal's is often half the real one, or less."]}, "run_times": {"this_property": ["HSE06 single point with band energies (3 atoms, 256 k-points, bands at 4 k-points): 10 s on 16 vCPUs (AMD EPYC).", "HSE06 single point (3 atoms, 256 k-points): 7 s on 16 vCPUs (AMD EPYC).", "r²SCAN+rVV10 single point with independent-particle optics (3 atoms, 578 k-points, 289-point k-mesh for the optics, 32 bands, k·p interpolation between the k-points): 12 s on 4 vCPUs (AMD EPYC).", "r²SCAN+rVV10 single point with independent-particle optics (3 atoms, 578 k-points, 1 k-point for the optics, 10 empty bands): 7 s on 4 vCPUs (AMD EPYC).", "Together these used 5.8 vCPU-minutes."]}}